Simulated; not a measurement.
{"formula": "CaAl4S7", "space_group": "Pmn2_1", "property": "point defect", "of": {"defect": "Al on S's site", "site": ["S", "4b", 0.2448, 0.8176, 0.3543]}, "method": {"name": "DD-RSH-CAM supercell at one k-point, with the atoms held where r²SCAN left them after a search in PBEsol, and corrected for its size", "program": "VASP 6.6.1, with our DFT code for the band gap and the permittivities, and pydefect 0.10.1 for the correction"}, "notes": ["The remaining notes are on the crystal's structure and ground state.", "The gap in r²SCAN is typically 20 to 30% too narrow, by our tests."], "caution": "Some of these results are doubtful; see the notes after them.", "values": {"host_band_gap_eV": 5.49, "stable_charges": [3, 1, -1, -3], "further_charges_may_be_stable": true, "transition_levels": [{"charges": "+3/+1", "above_valence_band_eV": 2.53, "below_conduction_band_eV": 2.96}, {"charges": "+1/-1", "above_valence_band_eV": 3.36, "below_conduction_band_eV": 2.14}, {"charges": "-1/-3", "above_valence_band_eV": 4.68, "below_conduction_band_eV": 0.81}]}, "structure": {"cell": {"a": 15.119, "b": 6.263, "c": 6.065}, "sites": [["Ca", "2a", 0, 0.0793, 0], ["Al", "4b", 0.1203, 0.6522, 0.2228], ["Al", "4b", 0.2493, 0.8352, 0.7341], ["S", "2a", 0, 0.812, 0.3603], ["S", "4b", 0.1184, 0.7286, 0.8612], ["S", "4b", 0.1191, 0.3064, 0.3114], ["S", "4b", 0.2448, 0.8176, 0.3543]], "relaxed_in": "r²SCAN", "starting_structure": "a guess, made by putting other elements into another crystal's structure, and relaxing or resizing it with learned potentials"}, "ground_state": {"method": "r²SCAN", "program": "our DFT code", "energy_above_hull_meV_per_atom": 53, "magnetic_order": "none"}, "notes_on_the_results": {"notes": ["Charges from +3 to −3 were calculated, in a supercell of 96 atoms whose images lie 12.5 Å apart. There, at one mean-value k-point, away from Γ, VASP relaxed 23 defect structures with PBEsol, and then, with r²SCAN, the best at each charge that the defect held. A relaxation stops, often at its first step in the second functional, once it is predicted to gain under 4 meV more in the first or 8 meV in the second, and that gain is counted. One that runs out of steps may have up to 50 meV left. The size correction (after Kumagai and Oba) uses a static permittivity of 6.9 to 8.2 by axis. Of three sites it is on the one that is lowest at a charge of −3, by 1.32 and 1.99 eV in PBEsol. Its other charges were started only there, and on another site its levels may differ. Of the four sites that S has, only three were calculated.", "VASP then ran DD-RSH-CAM on seven of the defect's structures and on the perfect cell, with the atoms held. Those are the states that were stable in r²SCAN or might become so, and the hybrid hasn't tested any other charge. The valence-band top is the perfect cell's highest level, moved by r²SCAN's step from its k-point to the true top, and the gap of 5.5 eV is DD-RSH-CAM's by our DFT code. DD-RSH-CAM's share of exact exchange falls from 100% at short range to 24% at long range, which is the inverse of the crystal's electronic permittivity, and is half way between at 0.4 Å.", "As the Fermi level rises through the gap, the defect's charge goes from +3 to +1, then −1, then −3. (+3/+1) lies 2.53 eV above the valence-band top and 2.96 eV below the conduction-band bottom. It takes more than one electron at once (negative U), and there the charge +2 lies 0.76 eV higher. (+1/−1) lies 3.36 eV above the valence-band top and 2.14 eV below the conduction-band bottom. It takes more than one electron at once, but there the charge 0 lies 0.03 eV higher, so near that a negative U isn't shown. (−1/−3) lies 4.68 eV above the valence-band top and 0.81 eV below the conduction-band bottom. It takes more than one electron at once, but there the charge −2 lies 0.01 eV higher, so near that a negative U isn't shown.", "Counting from the valence-band top, the study from r²SCAN's energies, in HSE06's gap of 4.5 eV, has (+3/+1) at 1.92 eV; (+1/−1) at 2.81 eV; (−1/−2) at 3.99 eV; (−2/−3) at 4.12 eV. That puts (+3/+1) 2.60 eV, (+1/−1) 1.71 eV, (−1/−2) 0.53 eV and (−2/−3) 0.40 eV below HSE06's conduction-band bottom.", "At a charge of −3, it has 4 Al at 2.49 to 2.58 Å and 1 Ca at 3.15 Å, where S had 3 Al at 2.30 Å, and lies 0.9 Å off the site, and one Al atom has moved 1.2 Å towards the defect's site. At a charge of −1, it has 1 S at 2.48 Å and 3 Al at 2.57 to 2.63 Å, where S had 3 Al at 2.30 Å, and lies 1.0 Å off the site, and one S atom has moved 0.8 Å towards the defect's site. At a charge of +1, it has 2 S at 2.32 to 2.42 Å and 3 Al at 2.64 to 2.71 Å, where S had 3 Al at 2.30 Å, and lies 0.8 Å off the site, and one Al atom has moved 1.5 Å off its site. At a charge of +3, it has 3 S at 2.38 Å and 1 Al at 2.60 Å, where S had 3 Al at 2.30 Å (of which 2 Al are now 3.10 to 3.43 Å away), and lies 1.1 Å off the site, and one S atom has moved 1.5 Å towards the defect's site.", "At a charge of +1 at least one starting structure didn't settle, or rearranged the whole cell, and is left out.", "No charge more positive than +3 was calculated, though it may reach one, so a level may be missing. Only the nearest neighbours are listed, so longer bonds may be left out."], "on_the_method": {"known_error": "This sort of defect wasn't checked systematically, but donors' levels deeper than 0.1 eV were 0.4 eV from measured ones on average, and anion vacancies' 0.2 eV."}}, "run_times": {"this_property": ["Our DFT code, r²SCAN DFPT permittivity and Born charges with their ground state (24 atoms, 18 k-points, further k-points of its own for the field's response): 35 s on 16 vCPUs (Intel Xeon).", "Our DFT code, RPA@r²SCAN dielectric matrix at one q-point with its ground state (24 atoms, 2 k-points, 2,396 empty bands, 100 eV screening cutoff): 3.9 min on 16 vCPUs (Intel Xeon).", "Our DFT code, DD-RSH-CAM single point (24 atoms, 12 k-points): 2.0 min on 16 vCPUs (Intel Xeon).", "Our DFT code, DD-RSH-CAM's screened stand-in single point with band energies (24 atoms, 12 k-points, bands at 5 k-points): 4.5 min on 16 vCPUs (Intel Xeon).", "Our DFT code, r²SCAN single point (24 atoms, 18 k-points): 22 s on 4 vCPUs (AMD EPYC).", "Our DFT code, HSE06 single point with band energies (24 atoms, 12 k-points, bands at 5 k-points): 2.7 min on 16 vCPUs (AMD EPYC).", "Our DFT code, r²SCAN single point with band energies (24 atoms, 36 k-points, bands at 4 k-points): 35 s on 4 vCPUs (AMD EPYC).", "Our DFT code, r²SCAN DFPT Γ-point phonons, permittivity and Born charges with their ground state (24 atoms, 18 k-points, further k-points of its own for the field's response): 76 s on 16 vCPUs (AMD EPYC).", "pydefect, finite-size charge corrections, 32 runs: 2 to 3 s each on 4 vCPUs (AMD EPYC), summing to 82 s.", "Its runs, timed or not, include those on the perfect crystal, and the semilocal search for the defect's structures."]}}